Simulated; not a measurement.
{"formula": "ThHTeI", "space_group": "R3m", "property": "lattice thermal conductivity", "of": {"temperature_K": 600}, "method": {"name": "the phonons' Boltzmann equation with three-phonon, four-phonon and isotope scattering, and wave-like tunnelling between branches, on forces from r²SCAN+rVV10", "program": "The DFT code, phono3py 4.13 and FourPhonon 1.3, with our own scripts for the force constants", "known_error": "In our test of r²SCAN+rVV10 near 300 K on 14 crystals of layers or chains, and none of molecules, it was typically a factor of 1.4 from the measured value, and mostly too high. None of those was a metal or a magnet, or held hydrogen."}, "notes": ["The crystal is taken as perfectly ordered, and any mixing of its elements on one kind of site, as in a solid solution, would usually lower the conductivity, and greatly if their masses differ widely.", "The conductivity is a mean over directions, for the perfect lattice as it is at 0 K, whether or not that survives to this temperature.", "The force constants were fitted to the forces in 150 randomly displaced supercells, with Born charges found by perturbation theory with r²SCAN.", "Across weak bonds the value is the least sure: in three layered crystals, other random supercells moved it by 11 to 24%, and the ratio of the best direction to the worst by up to 37%.", "The strongest bonds set the cubic forces' share, which says little of a loosely held atom.", "The carriers' medians are weighted by the heat that each mode carries, and that of the free path needn't be the product of the other two. These medians follow whichever modes still carry the heat, so more scattering can raise them.", "The carriers' speed along a direction is only its part that way, and the figures that name no direction are of the mean.", "Branches are counted from the lowest at each wavevector.", "The phonons' mesh has 3,969 wavevectors, and a listed mode's share of the heat is that of all its equivalent wavevectors together. The modes nearest Γ also stand for the longer waves that the mesh misses, so their shares, and those of the lowest frequencies, depend on the mesh.", "Tunnelling between branches is in the conductivity, and is left out of the shares of the heat and of the medians.", "The grains' walls are taken to scatter every phonon. The values by axis within one grain include tunnelling.", "Hydrogen's zero-point motion is large, and its effect on the force constants is left out. In our test, r²SCAN gave LiH 1.5 times its measured conductivity, and NaH 3 times a pressed pellet's.", "Wavevectors q are in the reciprocal axes of the conventional cell.", "The vibrations are calculated without spin–orbit coupling, which can shift them with such heavy atoms.", "The remaining notes are on the crystal's structure and ground state.", "The gap in r²SCAN+rVV10 is typically 20 to 30% too narrow, by our tests.", "With spin–orbit coupling a gap in r²SCAN+rVV10 is usually too narrow, so it needn't be nearer the real one than the gap without."], "caution": "Some of these results are doubtful; see the notes after them.", "structure": {"cell": {"a": 4.163, "c": 22.671}, "sites": [["Th", "3a", 0, 0, 0], ["H", "3a", 0, 0, 0.3278], ["Te", "3a", 0, 0, 0.754], ["I", "3a", 0, 0, 0.5684]], "relaxed_in": "r²SCAN+rVV10", "starting_structure": "a calculated one from the Alexandria database"}, "values": {"conductivity_W_per_m_K": 3.1, "conductivity_by_axis_W_per_m_K": {"a": 4.3, "b": 4.3, "c": 0.74}, "isotopically_pure_conductivity_W_per_m_K": 3.1, "conductivity_in_100_nm_grains_W_per_m_K": 2.1, "conductivity_by_axis_within_one_100_nm_grain_W_per_m_K": {"a": 3.0, "b": 3.0, "c": 0.42}, "frequency_below_which_heat_is_carried_in_100_nm_grains_cm-1": {"50%": 45, "90%": 92}, "percent_of_heat_by_the_lowest_three_branches_in_100_nm_grains": 88, "lattice_thermal_diffusivity_mm2_per_s": 2.3, "isochoric_heat_capacity_MJ_per_m3_K": 1.34, "heat_carriers": {"median_free_path_nm": 31, "median_speed_km_per_s": 2.0, "median_lifetime_ps": 13, "percent_of_heat_capacity_that_carries_half_the_heat": 1.9}, "heat_carriers_along_the_best_direction": {"median_speed_km_per_s": 1.7, "median_lifetime_ps": 12, "percent_of_heat_capacity_that_carries_half_the_heat": 1.3}, "heat_carriers_along_the_worst_direction": {"median_speed_km_per_s": 1.3, "median_lifetime_ps": 45, "percent_of_heat_capacity_that_carries_half_the_heat": 0.14}, "frequency_below_which_heat_is_carried_cm-1": {"50%": 35, "90%": 83}, "percent_of_heat_by_frequency_cm-1": {"0 to 10": 3, "10 to 20": 23, "20 to 30": 15, "30 to 40": 13, "40 to 50": 15, "50 to 60": 9, "60 to 70": 3, "70 to 80": 7, "80 to 90": 4, "90 to 100": 3, "over 100": 5}, "percent_of_heat_by_branch": {"1": 23, "2": 30, "3": 39, "4": 2, "5": 2, "6": 1, "7 to 12": 4}, "modes_that_carry_the_most_heat": [{"branch": 3, "at": "q = (1/21, 0, 0)", "equivalent_wavevectors": 6, "frequency_cm-1": 16, "speed_km_per_s": 3.7, "lifetime_ps": 130, "percent_of_heat": 5.5}, {"branch": 3, "at": "q = (0, 1/21, 1/3)", "equivalent_wavevectors": 6, "frequency_cm-1": 17, "speed_km_per_s": 3.3, "lifetime_ps": 97, "percent_of_heat": 3.1}, {"branch": 3, "at": "q = (1/21, 0, 1/3)", "equivalent_wavevectors": 6, "frequency_cm-1": 18, "speed_km_per_s": 3.4, "lifetime_ps": 65, "percent_of_heat": 2.2}, {"branch": 2, "at": "q = (1/21, 0, 0)", "equivalent_wavevectors": 6, "frequency_cm-1": 10, "speed_km_per_s": 2.2, "lifetime_ps": 140, "percent_of_heat": 2.2}, {"branch": 3, "at": "q = (1/21, 1/21, 1/3)", "equivalent_wavevectors": 12, "frequency_cm-1": 28, "speed_km_per_s": 3.4, "lifetime_ps": 32, "percent_of_heat": 1.8}, {"branch": 2, "at": "q = (1/21, 1/21, 1/3)", "equivalent_wavevectors": 12, "frequency_cm-1": 18, "speed_km_per_s": 2.2, "lifetime_ps": 50, "percent_of_heat": 1.1}, {"branch": 3, "at": "q = (1/21, 1/21, 0)", "equivalent_wavevectors": 6, "frequency_cm-1": 28, "speed_km_per_s": 3.5, "lifetime_ps": 35, "percent_of_heat": 1.1}, {"branch": 1, "at": "q = (0, 1/21, 1/3)", "equivalent_wavevectors": 6, "frequency_cm-1": 12, "speed_km_per_s": 1.8, "lifetime_ps": 110, "percent_of_heat": 1.1}], "heat_capacity_weighted_anharmonic_linewidth_percent_of_frequency": 5.8, "cubic_forces_at_classical_thermal_displacements_percent_of_harmonic": 25, "four_phonon_percent_of_heat_carrying_phonons_scattering": 10, "tunnelling_percent_of_conductivity": 1}, "ground_state": {"method": "r²SCAN+rVV10", "program": "dft", "energy_above_hull_meV_per_atom": 0, "magnetic_order": "none"}, "notes_on_the_results": {"notes": ["The conductivity would be 5% lower in the relaxation-time approximation.", "Our own correction for the longest sound waves, which phono3py's mesh samples poorly, gives 8% of the conductivity.", "No value is given without four-phonon scattering, since it came out over three times as high or unphysical, as can happen where a mode has almost no three-phonon decay on the mesh.", "By the fitted force constants, the lowest optical mode at Γ is 81 cm⁻¹, moving the atoms mostly perpendicular to c, with 68% of its kinetic energy on I and 26% on Te; and the lowest mode of the waves that double the cell, at q = (0, 0, 3/2), is 17 cm⁻¹, moving the atoms mostly perpendicular to c, with 49% of its kinetic energy on Th, 26% on Te and 25% on I. Under 40 cm⁻¹ the fit can be off by tens of cm⁻¹, and can hide a weak instability. A mode can be low because its atoms are heavy, so these shares needn't show which atom is held most loosely.", "At 600 K its phonons are strongly damped. Heat then also shifts their frequencies, which is left out, and can change the value by a third or more.", "A separate calculation of its harmonic spectrum, by frozen waves, found no imaginary mode at its own wavevectors."]}, "run_times": {"this_property": ["Drawing of randomly displaced supercells: 1 s on 4 vCPUs (Intel Xeon).", "r²SCAN+rVV10 single point, 138 runs: from 11 s (16 atoms, 2×2×2 k-mesh) to 53 s (28 atoms, 2×2×2 k-mesh) on 4 vCPUs, summing to 70 min.", "r²SCAN+rVV10 single point, 16 runs (32 atoms): from 7 s (2×2×2 k-mesh) to 26 s (12 k-points) on 16 vCPUs, summing to 3.0 min.", "r²SCAN DFPT permittivity and Born charges with their ground state (4 atoms, 196 k-points, further k-points of its own for the field's response): 44 s on 4 vCPUs (Intel Xeon).", "phono3py and FourPhonon, phonon Boltzmann transport with three-phonon scattering and randomly sampled four-phonon processes, after a fit of force constants to given forces (4 atoms, 3,969 three-phonon q-points): 4.1 min on 16 vCPUs (Intel Xeon).", "Together these used 6.6 vCPU-hours."]}}